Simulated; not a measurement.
{"reaction": "[Ga(H₂O)₆]³⁺ + HPO₄²⁻ ⇌ [Ga(H₂PO₄)(OH)(H₂O)₄]⁺ + H₂O", "what": "Binding of HPO₄²⁻, to give Ga(III) with 1 × phosphate, at a net charge of +1", "ligand": {"name": "phosphate", "as_a_neutral_molecule": "H₃PO₄", "SMILES_without_its_movable_protons,_and_with_its_donors_numbered": "[O-:1]P([O-:2])([O-:3])=[O:4]"}, "about": "An equilibrium in water at 25 °C and infinite dilution, of the sort that decides what wet etches, cleans and polishes dissolve and keep in solution. A complex here has one central atom, and is given in its lowest form found, with whatever number of bound waters that has. Ions and ligands are crossed to fill series, so many of these species would really precipitate, polymerise or react further, or form too slowly to be seen, and none of that is considered.", "series": ["Binding of HPO₄²⁻, to give M(III) with 1 × phosphate, at a net charge of +1", "Binding of L, with a charge of −2, to give Ga(III) with 1 × L, at a net charge of +1", "Binding of HPO₄²⁻, to give Ga(III) with n × phosphate, at a net charge of +3 − 2n"], "method": {"solvent": "There are two models of the water, both inside a continuum. The fuller one gives each solute 12 explicit outer waters, beyond any that are bound to its centre. The other has no outer waters. The continuum has no hydrogen bonds, and hydrates small or highly charged ions too weakly, so without outer waters a reaction that neutralises charge is often too favourable by many powers of ten.", "structures": "The learned potential OrbMol-v2, with a cheap continuum and corrections from DFT, searched the number of bound waters, the donors, the protons' places, the shape and the conformation. The lowest forms were then relaxed in B3LYP-D4 by PySCF, in C-PCM water with SMD's radii, with def2-SVP on H to F, def2-TZVP on heavier atoms (less the main groups' f functions), and diffuse functions on N, chalcogens and halogens. They were ranked by their free energy in ωB97M-V, the main method, less 8 kJ/mol for each bound water, which is our estimate of its gain from outer waters. The lowest was given outer waters, as were any close second and any likely form with one or two more bound waters, which may last only among outer ones. The lowest of those was then taken, by that method and the potential's vibrations, or by DFT's own where those were in doubt. It's used in every method. The model with no outer waters uses the form from which that cluster was begun, which needn't be its own lowest. Except under its clusters, a species is described below as it is with no outer waters.", "outer_waters": "The learned potential searched about 250 arrangements of the outer waters on that form, and B3LYP-D4 relaxed the whole of the likeliest cluster in which the solute keeps its protons and ligands. Its vibrations are from one-sided differences of DFT's forces, less the potential's estimate of their anharmonic error. A solute X has the chemical potential of X(H₂O)₁₂, less that of (H₂O)₁₂ at a twelfth of the liquid's concentration. One minimum so stands for the liquid's many arrangements. Bound waters may come off as it relaxes, which leaves more than 12 outer ones, and those further ones are subtracted at water's own chemical potential. The solute's conformation isn't searched again among the waters, so it may keep an inner hydrogen bond that they would really open. A free ligand, or an ion with only water's ligands, usually has the mean of two or three independent searches. Any CCSD(T) value with outer waters is ωB97M-V's, plus what CCSD(T) changes in the reaction without them, in which each proton is for this counted as H₃O⁺ less H₂O. There is none if a species has another form among the waters.", "free_energies": "All methods share the terms for nuclear motion: a rigid rotor with B3LYP-D4's unscaled harmonic vibrations, from differences of its forces, with Grimme's free-rotor entropy for modes under about 100 cm⁻¹. Small imaginary wavenumbers, which waters' nearly free turns often give, count as real. The terms include the spin's multiplicity and the symmetry number, which for a complex and its clusters is that of its donors on the nearest ideal polyhedron, halved if it's chiral and its ligand isn't. A linear complex has the whole molecule's, if that is larger. Other forms, conformers and orbital degeneracy aren't counted. Solutes are at 1 mol/L, and water is the pure liquid.", "energies": "Final energies are single points by PySCF, in the def2-TZVPD basis with density fitting, in SMD's continuum of water at 25 °C, with SMD18's radii for Br and I and at least 2 Å for each metal. Elements past Kr have def2's scalar-relativistic core potentials, and there is no other relativity, no spin–orbit coupling and no counterpoise correction. The second continuum is C-PCM, with 1.2 times the van der Waals radii (1.32 Å for H, and at least 2.4 Å for metals) and no surface tensions. The values in a vacuum are on the same structures. There most ions with two or more negative charges don't bind their last electrons, which only the basis holds in. CCSD(T) is a composite estimate of its basis limit in a vacuum, with ωB97M-V's solvation energy added: Hartree–Fock in quadruple zeta, MP2's correlation extrapolated from triple and quadruple zeta (both by PySCF), and Psi4's DLPNO-CCSD(T) less its local MP2 in triple zeta, with its normal cut-offs, but for a tight one on pairs and looser ones on triples. The bases are jun-cc-pV(n+d)Z for H, B to F and Al to Cl, cc-pwCVnZ for the d block, and aug-cc-pwCVnZ less its highest diffuse shell for the heavier p block, with core potentials from Cu on. The d block's outer cores and the heavier p block's d shells are correlated, and other cores are frozen. On 14 small reactions of ours, the local approximation was 0.014 eV (0.6% of their mean size) from canonical CCSD(T) on average, and at most 0.04 eV (3%), and bound every complex a little too weakly.", "water": "With outer waters, a water molecule's chemical potential is the step from (H₂O)₁₂ to (H₂O)₁₃, by the means of about 16 searches of each. Without them, it's that of one molecule in the continuum, at 55.34 mol/L.", "properties": "Charges, spins and Wiberg's bond orders are of ωB97M-V's orbitals in SMD, in intrinsic atomic orbitals that are built on the free atoms' Hartree–Fock orbitals. The frontier levels are that calculation's too, where the lowest empty one is often a diffuse state, and the dipole is about the centre of mass.", "tests": "Of 464 species that were searched again with twice the starts, 13 came out over 14 kJ/mol lower with outer waters, which is 2.5 powers of ten in a constant, and 13 as much higher. The largest fall was 25 kJ/mol. Of 925 searches of outer waters on ions that had several, 1 ended over 25 kJ/mol above their middle one, or the lower of two. Such a stray is left out, but wouldn't be noticed in a complex with a ligand, which nearly always has only one. In 189 reactions with no outer waters, ωB97M-V/def2-QZVPPD was 2.9 kJ/mol from the main method on average (4.2% of their free energies' mean size). In 189 reactions with no outer waters, ωB97M-V by Psi4 was 0.9 kJ/mol from the main method on average (1.3% of their free energies' mean size).", "runs": "The runs below include those on rival forms, whose warnings needn't apply to the forms that are used."}, "results": [{"model": "with 12 outer waters", "equation": "[Ga(H₂O)₆]³⁺ + HPO₄²⁻ ⇌ [Ga(H₂PO₄)(OH)(H₂O)₄]⁺ + H₂O", "known_error": "Against 553 binding constants that were measured, or follow from measured constants, ωB97M-V's values with 12 outer waters were 2.5 powers of ten off on average (50% of their mean size), with a mean error of +1.8. The other methods' average misses were: PBE0-D3(BJ) 3.3, r²SCAN-D4 2.9, CCSD(T) 2.5 (on 131). Between like-charged cases that differ only in the ion or the ligand, the 2741 changes were off by 67% of their measured mean size, and 92% of the 1754 of a power of ten or more had the right sign. Within one oxidation state, the 2708 changes were off by 67% of their measured mean size, and 92% of the 1736 of a power of ten or more had the right sign. The check of ωB97M-V, whose marks were 2 powers of ten, 50% and 85%, was missed. For the 270 with a ligand that we class, like this one, as binding by one donor, the mean error was +0.3, with a standard deviation of 1.9. For the 22 with this case's charges, the mean error was +1.6, with a standard deviation of 1.7. For the 7 with this ion, the mean error was +3.3, with a standard deviation of 3.2. For the 30 with this ligand, the mean error was −0.5, with a standard deviation of 2.0.", "scatter": "Independent searches of one solute's outer waters scatter by about 6 kJ/mol, which here is a standard deviation of about 1.3 in the value.", "log₁₀ K of binding": {"ωB97M-V": 2.9, "PBE0-D3(BJ)": 3.4, "r²SCAN-D4": 2.7, "CCSD(T)": 5.1}, "agreement": "The 4 methods agree in sign, and span 2.4, or 83% of ωB97M-V's value. They share the structures and the model of the water, whose errors aren't in that spread."}, {"model": "with no outer waters", "equation": "[Ga(H₂O)₆]³⁺ + HPO₄²⁻ ⇌ [Ga(H₂PO₄)(OH)(H₂O)₄]⁺ + H₂O", "known_error": "Against 553 binding constants that were measured, or follow from measured constants, ωB97M-V's values with no outer waters were 9.3 powers of ten off on average (185% of their mean size), with a mean error of +9.3. The other methods' average misses were: PBE0-D3(BJ) 10.0, r²SCAN-D4 10.1, LC-ωPBE-D3(BJ) 10.4, CCSD(T) 9.1 (on 188). Between like-charged cases that differ only in the ion or the ligand, the 2741 changes were off by 121% of their measured mean size, and 93% of the 1754 of a power of ten or more had the right sign. Within one oxidation state, the 2708 changes were off by 120% of their measured mean size, and 93% of the 1736 of a power of ten or more had the right sign. The check of ωB97M-V, whose marks were 2 powers of ten, 50% and 85%, was missed. For the 270 with a ligand that we class, like this one, as binding by one donor, the mean error was +6.9, with a standard deviation of 5.1. For the 22 with this case's charges, the mean error was +14.4, with a standard deviation of 6.3. For the 7 with this ion, the mean error was +16.2, with a standard deviation of 8.6. For the 30 with this ligand, the mean error was +6.5, with a standard deviation of 3.8.", "log₁₀ K of binding": {"ωB97M-V": 24.4, "PBE0-D3(BJ)": 25.2, "r²SCAN-D4": 25.2, "LC-ωPBE-D3(BJ)": 24.4, "CCSD(T)": 26.5}, "agreement": "The 5 methods agree in sign, and span 2.1, or 9% of ωB97M-V's value. They share the structures and the model of the water, whose errors aren't in that spread.", "in_another_continuum": {"ωB97M-V in C-PCM": 43.3}}], "free_energy's_parts_kJ_per_mol": {"ωB97M-V energy in a vacuum": -2724.3, "ωB97M-V SMD solvation": 2574.8, "B3LYP-D4 nuclear motion, with spin and symmetry": 10.4, "total with no outer waters": -139.1, "ωB97M-V change to the model with outer waters": 122.6, "total with 12 outer waters": -16.5}, "species": [{"species": "[Ga(H₂O)₆]³⁺", "spin": "singlet", "coordination_number": 6, "shape": "octahedral", "bonds_to_the_centre": [{"donor": "H₂O", "B3LYP-D4_lengths_Å": [1.991, 1.992, 1.993, 1.997, 1.997, 1.997], "ωB97M-V_bond_orders": [0.4, 0.4, 0.4, 0.41, 0.41, 0.41]}], "ωB97M-V_charges_e": {"Ga": 1.45, "H₂O, on average": 0.26}, "most_positive_proton": {"on": "O", "ωB97M-V_charge_e": 0.459, "B3LYP-D4_bond_length_Å": 0.974}, "ωB97M-V_levels_eV": {"highest filled": -13.334, "lowest empty": 0.024}, "ωB97M-V_dipole_D": 5.44, "ωB97M-V_SMD_solvation_energy_kJ_per_mol": -2002.0, "CCSD_T1_diagnostic": 0.0099, "B3LYP-D4_zero_point_energy_kJ_per_mol": 399.4, "symmetry_number": 24, "searched": {"relaxations by the learned potential": 264, "constitutions ranked by DFT": 7, "forms that DFT began to relax": 4}, "its_clusters_with_outer_waters": [{"hydrogen_bonds_given_to_the_outer_waters": 12, "hydrogen_bonds_taken_from_them": 1, "ωB97M-V_charge_on_them_e": 1.03, "B3LYP-D4_bonds_to_the_centre_Å": {"H₂O": [1.981, 1.985, 1.989, 1.994, 2.031, 2.034]}, "ωB97M-V_chemical_potential_less_that_with_no_outer_waters_kJ_per_mol": -91.6}, {"hydrogen_bonds_given_to_the_outer_waters": 12, "hydrogen_bonds_taken_from_them": 2, "ωB97M-V_charge_on_them_e": 1.04, "B3LYP-D4_bonds_to_the_centre_Å": {"H₂O": [1.981, 1.982, 1.991, 1.997, 2.013, 2.026]}, "ωB97M-V_chemical_potential_less_that_with_no_outer_waters_kJ_per_mol": -92.7}, {"hydrogen_bonds_given_to_the_outer_waters": 12, "hydrogen_bonds_taken_from_them": 1, "ωB97M-V_charge_on_them_e": 1.04, "B3LYP-D4_bonds_to_the_centre_Å": {"H₂O": [1.988, 1.988, 1.991, 1.993, 2.008, 2.031]}, "ωB97M-V_chemical_potential_less_that_with_no_outer_waters_kJ_per_mol": -103.5}]}, {"species": "HPO₄²⁻", "spin": "singlet", "the_ligands'_movable_protons_are_on": {"phosphoryl O": 1}, "most_positive_proton": {"on": "O", "ωB97M-V_charge_e": 0.405, "B3LYP-D4_bond_length_Å": 0.97}, "ωB97M-V_most_negative_donor's_charge_e": -1.22, "ωB97M-V_levels_eV": {"highest filled": -8.876, "lowest empty": 1.12}, "ωB97M-V_dipole_D": 5.08, "ωB97M-V_SMD_solvation_energy_kJ_per_mol": -1017.7, "CCSD_T1_diagnostic": 0.0162, "B3LYP-D4_zero_point_energy_kJ_per_mol": 65.9, "symmetry_number": 1, "searched": {"relaxations by the learned potential": 176, "constitutions ranked by DFT": 1, "forms that DFT began to relax": 3}, "its_clusters_with_outer_waters": [{"hydrogen_bonds_given_to_the_outer_waters": 1, "hydrogen_bonds_taken_from_them": 10, "ωB97M-V_charge_on_them_e": -0.66, "ωB97M-V_chemical_potential_less_that_with_no_outer_waters_kJ_per_mol": -61.8}, {"hydrogen_bonds_given_to_the_outer_waters": 1, "hydrogen_bonds_taken_from_them": 8, "ωB97M-V_charge_on_them_e": -0.56, "ωB97M-V_chemical_potential_less_that_with_no_outer_waters_kJ_per_mol": -60.8}, {"hydrogen_bonds_given_to_the_outer_waters": 1, "hydrogen_bonds_taken_from_them": 10, "ωB97M-V_charge_on_them_e": -0.68, "ωB97M-V_chemical_potential_less_that_with_no_outer_waters_kJ_per_mol": -68.3}]}, {"species": "[Ga(H₂PO₄)(OH)(H₂O)₄]⁺", "spin": "singlet", "coordination_number": 6, "shape": "octahedral", "opposite_each_other": ["H₂O and H₂O", "H₂O and H₂O", "OH and phosphoryl O of H₂PO₄"], "bonds_to_the_centre": [{"donor": "phosphoryl O of H₂PO₄", "B3LYP-D4_lengths_Å": [1.938], "ωB97M-V_bond_orders": [0.48]}, {"donor": "OH", "B3LYP-D4_lengths_Å": [1.854], "ωB97M-V_bond_orders": [0.67]}, {"donor": "H₂O", "B3LYP-D4_lengths_Å": [2.041, 2.072, 2.08, 2.08], "ωB97M-V_bond_orders": [0.37, 0.34, 0.34, 0.34]}], "ωB97M-V_charges_e": {"Ga": 1.34, "H₂PO₄": -0.57, "H₂O, on average": 0.2, "OH": -0.56}, "the_ligands'_movable_protons_are_on": {"phosphoryl O": 2}, "most_positive_proton": {"on": "O", "ωB97M-V_charge_e": 0.444, "B3LYP-D4_bond_length_Å": 0.972}, "ωB97M-V_levels_eV": {"highest filled": -10.955, "lowest empty": 0.322}, "ωB97M-V_dipole_D": 16.19, "ωB97M-V_SMD_solvation_energy_kJ_per_mol": -414.0, "CCSD_T1_diagnostic": 0.0122, "B3LYP-D4_zero_point_energy_kJ_per_mol": 399.4, "symmetry_number": 4, "searched": {"relaxations by the learned potential": 660, "constitutions ranked by DFT": 53, "forms that DFT began to relax": 16}, "other_forms": [{"form": "[Ga(HPO₄)(H₂O)₄]⁺", "spin": "singlet", "shape": "octahedral", "donors": {"phosphoryl O of HPO₄": 2, "H₂O": 4}, "the_ligands'_movable_protons_are_on": {"phosphoryl O": 1}, "free_energy_above_it_with_no_outer_waters_kJ_per_mol": {"ωB97M-V": 19.3, "PBE0-D3(BJ)": 21.1, "r²SCAN-D4": 23.9, "LC-ωPBE-D3(BJ)": 16.7}}, {"form": "[Ga(H₂PO₄)(OH)(H₂O)₃]⁺", "spin": "singlet", "shape": "trigonal bipyramidal", "donors": {"phosphoryl O of H₂PO₄": 1, "OH": 1, "H₂O": 3}, "the_ligands'_movable_protons_are_on": {"phosphoryl O": 2}, "free_energy_above_it_with_no_outer_waters_kJ_per_mol": {"ωB97M-V": 19.3, "PBE0-D3(BJ)": 16.7, "r²SCAN-D4": 24.4, "LC-ωPBE-D3(BJ)": 14.6}}], "B3LYP-D4_harmonic_wavenumbers_cm⁻¹": "32 55 103 116 127 128 132 143 150 164 178 184 190 200 202 211 221 254 286 299 342 349 358 379 400 402 457 471 480 491 506 529 596 652 659 669 678 845 855 883 969 986 1018 1067 1201 1568 1571 1578 1598 3162 3727 3729 3733 3736 3742 3779 3802 3805 3809 3820", "B3LYP-D4_atoms_Å": "Ga 0.000 0.000 0.000; O -0.041 0.720 1.799; P -0.892 1.767 2.512; O 0.004 3.061 2.759; O -2.140 2.184 1.818; O -1.278 1.197 3.946; O 0.869 1.796 -0.586; O 1.876 -0.708 0.554; O -0.928 -1.669 0.805; O -1.855 0.759 -0.388; O 0.076 -0.733 -1.702; H 0.892 2.892 3.120; H -0.539 0.849 4.476; H 1.403 2.248 0.090; H 1.428 1.729 -1.379; H 2.094 -1.599 0.228; H 2.015 -0.729 1.517; H -0.739 -1.837 1.744; H -0.742 -2.498 0.332; H -2.140 1.378 0.344; H -1.903 1.257 -1.220; H 0.973 -1.001 -1.945", "its_clusters_with_outer_waters": [{"hydrogen_bonds_given_to_the_outer_waters": 9, "hydrogen_bonds_taken_from_them": 5, "ωB97M-V_charge_on_them_e": 0.48, "B3LYP-D4_bonds_to_the_centre_Å": {"phosphoryl O of H₂PO₄": [1.925], "OH": [1.912], "H₂O": [2.031, 2.033, 2.063, 2.075]}, "ωB97M-V_chemical_potential_less_that_with_no_outer_waters_kJ_per_mol": -46.0}], "the_first_cluster's_B3LYP-D4_atoms_Å": "Ga 0.000 0.000 0.000; O -0.329 0.669 1.775; P -0.642 1.930 2.574; O 0.624 2.884 2.528; O -1.845 2.716 2.170; O -0.801 1.445 4.079; O 0.542 1.851 -0.636; O 1.992 -0.235 0.534; O -0.442 -1.828 0.848; O -1.986 0.169 -0.398; O 0.226 -0.781 -1.730; H 1.496 2.381 2.628; H -0.069 0.806 4.339; H -0.161 2.557 -0.580; H 0.924 1.884 -1.553; H 2.622 -0.178 -0.235; H 2.157 -1.048 1.063; H 0.244 -2.086 1.519; H -0.473 -2.544 0.163; H -2.488 0.417 0.395; H -2.255 0.828 -1.121; H 1.163 -0.818 -1.971; O 4.831 3.009 2.014; H 5.695 2.590 1.888; H 4.412 3.020 1.116; O 1.292 -0.178 4.462; H 1.965 0.405 4.044; H 1.604 -0.358 5.382; O -1.439 3.628 -0.364; H -1.676 3.387 0.570; H -1.195 4.566 -0.348; O -0.669 0.642 -3.774; H -0.407 0.016 -3.033; H -0.900 0.091 -4.536; O 2.053 -0.761 7.031; H 2.939 -1.153 7.093; H 2.091 0.017 7.610; O -2.582 1.904 -2.246; H -1.914 1.601 -2.906; H -2.187 2.670 -1.778; O 1.658 1.813 -3.096; H 0.878 1.464 -3.593; H 1.910 2.649 -3.516; O 3.456 0.362 -1.609; H 4.118 -0.167 -2.077; H 2.872 0.762 -2.296; O -0.582 -3.310 -1.414; H 0.145 -3.925 -1.595; H -0.251 -2.415 -1.707; O 2.766 1.402 2.740; H 2.627 0.873 1.926; H 3.592 1.926 2.586; O 1.635 -2.103 2.516; H 1.516 -1.509 3.300; H 2.010 -2.931 2.850; O 3.441 2.900 -0.339; H 3.650 2.040 -0.760; H 2.494 2.816 -0.129"}], "run_times": ["a search by a learned potential (OrbMol-v2, with a cheap continuum), with single points by B3LYP-D4 in C-PCM water in PySCF, 3 runs (3 to 22 atoms): 18 to 231 s each on 8 vCPUs (AMD EPYC).", "relaxation of the likeliest forms by B3LYP-D4 in C-PCM water, in PySCF, 4 runs (19 to 22 atoms): 287 to 804 s each on 8 vCPUs (AMD EPYC).", "a search by a learned potential (OrbMol-v2, with a cheap continuum), with single points and forces by B3LYP-D4 in C-PCM water in PySCF (22 atoms): 124 s on 8 vCPUs (Intel Xeon).", "relaxation of the likeliest forms by B3LYP-D4 in C-PCM water, in PySCF, 2 runs (3 to 6 atoms): 17 to 89 s each on 4 vCPUs (AMD EPYC, Intel Xeon).", "vibrations by B3LYP-D4 in C-PCM water, in PySCF, 2 runs (3 to 6 atoms): 5 to 32 s each on 4 vCPUs (AMD EPYC).", "def2-TZVPD single points in PySCF, in four functionals in SMD water, and in ωB97M-V also in C-PCM and a vacuum, 12 runs (3 to 22 atoms): 11 to 903 s each on 4 vCPUs (AMD EPYC, Intel Xeon).", "vibrations by B3LYP-D4 in C-PCM water, in PySCF, 4 runs (19 to 22 atoms): 291 to 582 s each on 16 vCPUs (AMD EPYC, Intel Xeon).", "a search of outer waters by a learned potential (OrbMol-v2, with a cheap continuum), 7 runs (42 to 58 atoms): 477 to 1,315 s each on 32 vCPUs (AMD EPYC, Intel Xeon).", "relaxation with outer waters by B3LYP-D4 in C-PCM water, in PySCF, 7 runs (42 to 58 atoms): 444 to 1,096 s each on 16 vCPUs (AMD EPYC, Intel Xeon).", "vibrations with outer waters by B3LYP-D4 in C-PCM water, in PySCF, 12 runs (42 to 58 atoms): 1,220 to 2,632 s each on 32 vCPUs (AMD EPYC, Intel Xeon).", "def2-TZVPD single points in PySCF, in three functionals in SMD water, 6 runs (42 to 55 atoms): 458 to 1,044 s each on 16 vCPUs (AMD EPYC).", "a search by a learned potential (OrbMol-v2, with a cheap continuum), with single points by B3LYP-D4 in C-PCM water in PySCF (22 atoms): 181 s on 16 vCPUs (Intel Xeon).", "a search by a learned potential (OrbMol-v2, with a cheap continuum), with single points and forces by B3LYP-D4 in C-PCM water in PySCF, 2 runs (22 atoms): 384 to 416 s each on 16 vCPUs (AMD EPYC).", "def2-TZVPD single points in PySCF, in three functionals in SMD water (58 atoms): 772 s on 32 vCPUs (AMD EPYC)."]}